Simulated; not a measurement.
{"formula": "BiF5", "space_group": "I4/m", "property": "point defect", "of": {"defect": "Mo on Bi's site"}, "method": {"name": "r²SCAN+rVV10 supercell at one k-point, searched from several starting structures in PBEsol, corrected for its size, and set against HSE06's band edges", "program": "VASP 6.6.1, with our DFT code for the band edges and the permittivity, and pydefect 0.10.1 for the correction", "known_error": "Twenty donors' levels were 0.15 eV from measured ones on average, but the seven deeper than 0.1 eV were 0.4 off and the worst 1.4; formation energies were 0.5 eV off for Schottky and Frenkel pairs, nearly all in halides, and a like calculation of neutral oxygen vacancies was 0.8 eV off."}, "notes": ["Charges from +1 to −1 were calculated, in a supercell of 60 atoms whose images lie 9.9 Å apart. There, at one mean-value k-point, away from Γ, VASP relaxed ten defect structures with PBEsol, and then, with r²SCAN+rVV10, the best at each charge that the defect held. A relaxation stops, often at its first step in the second functional, once it is predicted to gain under 4 meV more in the first or 8 meV in the second, and that gain is counted. One that runs out of steps may have up to 50 meV left. The size correction (after Kumagai and Oba) uses a static permittivity of 4.3 to 12.9 by axis.", "Only the nearest neighbours are listed, so longer bonds may be left out. In such a compound of Bi, HSE06's gap may be too wide as well as too narrow, and the levels' depths err with it. The edges' error also passes into the formation energies of charged states, and of those with a shallow or localised carrier.", "The remaining notes are on the crystal's structure and ground state.", "The gap of a halide in r²SCAN+rVV10 is typically 25 to 35% too narrow, by our tests."], "caution": "Some of these results are doubtful; see the notes after them.", "structure": {"cell": {"a": 6.29, "c": 4.26}, "sites": [["Bi", "2a", 0, 0, 0], ["F", "2b", 0, 0, 0.5], ["F", "8h", 0.1019, 0.2955, 0]], "relaxed_in": "r²SCAN+rVV10", "starting_structure": "a measured one from the Crystallography Open Database"}, "values": {"host_band_gap_eV": 4.11, "stable_charges": [1, 0], "further_charges_may_be_stable": true, "transition_levels": [{"charges": "+1/0", "above_valence_band_eV": null, "below_conduction_band_eV": null}], "formation_energy_with_fermi_level_at_valence_band_top_eV": {"+1": -1.49, "0": null}, "formation_energy_with_fermi_level_in_mid_gap_eV": 0.56, "growth_for_these_energies": {"chemical_potentials_from_elements_at_0_K_eV": {"Mo": -15.35, "Bi": -8.89}, "in_equilibrium_with": ["solid BiF₃ from the Materials Project", "solid MoF₆ from the Materials Project"]}, "unpaired_electrons": {"+1": 0, "0": 1}}, "ground_state": {"method": "r²SCAN+rVV10", "program": "our DFT code", "energy_above_hull_meV_per_atom": 0, "magnetic_order": "none"}, "notes_on_the_results": {"notes": ["Aligned by the mean electrostatic potential, HSE06's valence-band top lies 1.08 eV below r²SCAN+rVV10's, and its conduction-band bottom 0.39 eV above r²SCAN+rVV10's, whose gap is 2.65 eV with the supercell's settings. These values leave out spin–orbit coupling, which widens the ground state's gap by 0.04 eV. Unless it is said below, a deep level stays put while those edges move, so its depth changes by that edge's shift.", "It isn't known whether the defect can turn negative.", "At a charge of +1, it has 6 F at 1.81 to 1.90 Å, where Bi had 6 F at 1.97 to 2.13 Å. At a charge of 0 the defect has the localised electron. 26% of its orbital is on one Bi, with 64% in all on four F nearby. The Bi's 6 bonds to F, of 1.98 to 2.37 Å, lengthen by between 0.09 and 0.18 Å.", "By these energies the crystal can't form from F₂ at 1000 K and 1 bar (−1.09 eV for F), so the growth that needs the least of that gas is taken, whether or not it is the best.", "The following capture's numbers are only for information, and aren't settled, since the energy of one of its two charges isn't. At a charge of 0 the defect can capture a hole from the valence-band top, which frees 2.73 eV. The atoms then move, by 3.6 amu^½ Å in mass-weighted distance, and give 1.08 eV to phonons, so the emission peaks at 1.65 eV. Of that relaxation, 0.34 eV is the correction for the cell's size, mostly for the ions' polarisation beyond it. The motion and its forces are only those within the cell. By the forces that set off that motion, the phonons' mean energy is 54 meV, and so the Huang–Rhys factor is 20. That makes the band 0.57 eV wide at half its height in the cold, and 0.64 eV at 300 K. The two states' parabolas cross 0.63 eV up, which is the classical barrier to capture without light. Any error in HSE06's gap passes into these energies.", "Where Mo has a partly filled d or f shell, its levels are less sure, since r²SCAN misplaces such a shell. At a charge of −1 the extra electrons spread widely from each of the search's usual starting structures that settled in PBEsol, whose conduction band lies too low. So four distorted starting structures were relaxed again at a k-point where that band lies 0.24 eV higher. None gave a settled structure with those electrons localised in the gap. A DX centre isn't ruled out.", "At a charge of 0 the electron is loosely trapped. In our tests such ones came out up to 1.1 eV deeper than in HSE06, so that charge's energy and levels aren't settled.", "These numbers aren't settled, and are only for information. With the Fermi level at the valence-band top, the formation energy came out at 1.24 eV at a charge of 0. A localised carrier's energy is from an orbital of the distorted cell without it, and moves with its band edge from r²SCAN to HSE06. Counted from the valence-band top, the runs put the level (+1/0) at 2.73 eV.", "With the Fermi level less than 1.49 eV above the valence-band top its energy is below zero, so it would form until it had pushed the Fermi level back.", "The remaining notes are on the crystal's structure and ground state.", "Its volume ends 8% smaller than in the measured structure from which it began. The calculation leaves out thermal and zero-point expansion.", "Learned potentials relaxed some other structures of this formula and put them higher, and DFT didn't calculate them, so one may still be lower."]}, "run_times": {"this_property": ["Our DFT code, r²SCAN single point, 2 runs (6 atoms): 6 s (108 k-points) and 7 s (500 k-points) on 4 vCPUs (AMD EPYC).", "Our DFT code, r²SCAN single point with band energies, 3 runs (6 atoms): from 6 s (108 k-points, bands at 16 k-points) to 7 s (7×7×7 k-mesh, bands at 4 k-points) on 4 vCPUs (AMD EPYC), summing to 20 s.", "Our DFT code, HSE06 single point with band energies (6 atoms, 6×6×6 k-mesh, bands at 1 k-point): 26 s on 16 vCPUs (AMD EPYC).", "Our DFT code, r²SCAN DFPT Γ-point phonons, permittivity and Born charges with their ground state (6 atoms, 108 k-points, further k-points of its own for the field's response): 26 s on 4 vCPUs (AMD EPYC).", "pydefect, finite-size charge corrections, 15 runs: 2 to 3 s each on 4 vCPUs (AMD EPYC), summing to 43 s.", "Its runs, timed or not, include those on the perfect crystal, and any on an element, but not those behind its hull of competing phases."]}}